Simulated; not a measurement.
{"formula": "SrGa2Ge2O8", "space_group": "P2_1/c", "property": "orbital make-up of the electronic states", "method": {"name": "r²SCAN, with Löwdin's projections of the states", "program": "our DFT code", "known_error": "In our tests on 61 crystals, our DFT code and VASP agreed within 0.05 eV on a centre and 1 point on a share nine times in ten, but another choice of orbitals often changes a share by 10 to 60% of itself, and typically moves a centre by 0.1 eV, or by 0.3 for an early metal's d and 0.7 for a metal's p."}, "notes": ["Our DFT code projects the states on free atoms' orbitals, made orthogonal by Löwdin's method, and our own script averages over energy, so counts and shares are approximate.", "A shell's centre is the mean energy of the middle 80% of its filled states, over all its element's atoms, and its marks are the means around their 10% and 90% points. Its count includes its share of the bonds, so a formally empty shell has one too.", "What a shell has below the lowest energy that is counted, as in the 2s bands of N, O and F, is left out, so its count can be short.", "Energies are from the valence-band top, and states are counted down to −12 eV, or −17 for Ga 4s and Ge 4s. A shell may have gaps between its marks, so its centre is a mean and needn't be a level. Weight in a distant band can pull a mark far out, and the centre too.", "The shares of the highest filled and the lowest empty state are means over any states that are degenerate with them. Those within 0.3 eV can differ, since a flatter band nearby can outweigh that state.", "The empty d shell of Sr is projected on for the shares, and not for the counts.", "The d shell of Sr is wide enough to take in part of the neighbours' states, so its weight in the filled states can be too high.", "The remaining notes are on the crystal's structure and ground state.", "The gap in r²SCAN is typically 20 to 30% too narrow, by our tests."], "caution": "Some of these results are doubtful; see the notes after them.", "values": {"filled_shells": {"Ga 4s": {"electrons_per_atom": 0.5, "centre_eV": -5.44, "lower_mark_eV": -7.2, "upper_mark_eV": -3.1}, "Ga 4p": {"electrons_per_atom": 0.8, "centre_eV": -3.01, "lower_mark_eV": -5.1, "upper_mark_eV": -1.4}, "Ge 4s": {"electrons_per_atom": 0.5, "centre_eV": -6.62, "lower_mark_eV": -8.5, "upper_mark_eV": -4.7}, "Ge 4p": {"electrons_per_atom": 0.9, "centre_eV": -3.46, "lower_mark_eV": -5.0, "upper_mark_eV": -1.8}, "O 2p": {"electrons_per_atom": 5.0, "centre_eV": -1.89, "lower_mark_eV": -5.0, "upper_mark_eV": -0.4}}, "shares_within_0.3_eV_of_the_valence_band_top_percent": {"O 2p": 97, "the rest": 2}, "shares_within_0.3_eV_of_the_conduction_band_bottom_percent": {"Ga 4s": 18, "Ge 4s": 14, "O 2p": 11, "Ga 4p": 1, "Ge 4p": 1, "the rest": 54}, "shares_of_the_highest_filled_state_percent": {"O 2p": 98, "the rest": 2}, "shares_of_the_lowest_empty_state_percent": {"Ga 4s": 18, "Ge 4s": 14, "O 2p": 9, "the rest": 59}}, "structure": {"cell": {"a": 8.592, "b": 9.694, "c": 9.214, "beta": 90.51}, "sites": [["Sr", "4e", 0.2499, 0.0869, 0.1152], ["Ga", "4e", 0.069, 0.6934, 0.0532], ["Ga", "4e", 0.4329, 0.0762, 0.7348], ["Ge", "4e", 0.0618, 0.0799, 0.7428], ["Ge", "4e", 0.4411, 0.6986, 0.0575], ["O", "4e", 0.0166, 0.0789, 0.3089], ["O", "4e", 0.0666, 0.6271, 0.6183], ["O", "4e", 0.0697, 0.1976, 0.6001], ["O", "4e", 0.2448, 0.075, 0.8292], ["O", "4e", 0.2614, 0.6348, 0.0022], ["O", "4e", 0.4243, 0.1981, 0.5843], ["O", "4e", 0.433, 0.6296, 0.6174], ["O", "4e", 0.4809, 0.0917, 0.3055]], "relaxed_in": "r²SCAN", "starting_structure": "a measured one from the Crystallography Open Database"}, "ground_state": {"method": "r²SCAN", "program": "our DFT code", "energy_above_hull_meV_per_atom": 0, "magnetic_order": "none"}, "notes_on_the_results": {"notes": ["The rest of the states lies in shells that aren't named, such as most elements' outer s, or in no orbital, as between the atoms. At the conduction-band bottom it is so large that the named shells are a poor description. Most metals' empty p shells aren't projected on, so their neighbours' counts and shares take in part of that weight."]}, "run_times": {"this_property": ["Our DFT code, r²SCAN single point with density of states, 2 runs (52 atoms, 3×3×3 k-mesh, 252-point k-mesh for the density of states): 3.0 to 4.3 min each on 16 vCPUs (AMD EPYC).", "Of these, the runs added for the analysis of the shells (methods run: r²SCAN) used 70 vCPU-minutes.", "Of these, the runs added for the analysis of the band edges (methods run: r²SCAN) used 49 vCPU-minutes.", "A calculation may also rest on runs that weren't added for it."]}}